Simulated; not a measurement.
{"formula": "Mg2OsH6", "space_group": "Fm-3m", "property": "refractive index and optical absorption", "method": {"name": "r²SCAN by independent particles, moved to HSE06's gap, without excitons, local fields, phonons or spin–orbit coupling", "program": "dft", "known_error": "In our tests on 54 crystals with direct gaps over 1.2 eV, it missed the refractive index measured below the gap by 3% on average, while Abbe numbers were about a quarter too high, and absorption near the edge was often only half the measured."}, "notes": ["If p, d or f levels of Os form a band edge, spin–orbit coupling mixes them, which can brighten a weak or forbidden transition, though not one that parity forbids.", "If this gap lies between the filled and the empty d levels of Os, excitations within that shell can absorb light far below it.", "The onsets share the error of HSE06's gap. In our tests on 13 compounds of Ru, Rh or Os without moments, to which it gave under 2.3 eV, HSE06's gap was always wider than the measured one, by 0.35 eV on average.", "The remaining notes are on the crystal's structure and ground state.", "The gap in r²SCAN is typically 20 to 30% too narrow, by our tests.", "With spin–orbit coupling a gap in r²SCAN is usually too narrow, so it needn't be nearer the real one than the gap without."], "caution": "Some of these results are doubtful; see the notes after them.", "values": {"refractive_index_at_long_wavelengths": 2.18, "electronic_permittivity": 4.73, "refractive_index_at_589_nm": 2.23, "abbe_number": 34, "onset_of_direct_absorption_at_1_per_μm_eV": 5.27, "onset_above_band_gap_eV": 0.61, "onset_of_direct_absorption_at_10_per_μm_eV": 5.54, "direct_absorption_at_589_nm_per_μm": 0, "efficiency_of_an_ideal_solar_cell_0.5_μm_thick_by_direct_absorption_percent": 0.0}, "structure": {"cell": {"a": 6.644}, "sites": [["Mg", "8c", 0.25, 0.25, 0.25], ["Os", "4a", 0, 0, 0], ["H", "24e", 0.2534, 0, 0]], "relaxed_in": "r²SCAN", "starting_structure": "a calculated one from the Materials Project"}, "ground_state": {"method": "r²SCAN", "program": "dft", "energy_above_hull_meV_per_atom": 0, "magnetic_order": "none"}, "notes_on_the_results": {"notes": ["Every transition is moved up by 0.84 eV, which makes the least direct gap 4.67 eV, as in HSE06. That is also its band gap, to within 0.02 eV.", "The transition across r²SCAN's least direct gap, at X, is forbidden or nearly so: its Kane energy 2|p|²/m is under 0.01 eV. The first transition at that point whose mean Kane energy is 1 eV or more lies 2.82 eV higher.", "Direct absorption that is under 1 per μm, but can still matter in a thick piece, begins at the least direct gap of 4.67 eV.", "Up to 12 eV, the mean ε₂, smoothed, has peaks of 2.6 at 6.2 eV, 11 at 8.2 eV and 13 at 9.2 eV.", "Spin–orbit coupling, which is left out, narrows the least direct gap by 0.18 eV, and may move the onsets by as much."]}, "run_times": {"this_property": ["HSE06 single point with band energies (9 atoms, 4×4×4 k-mesh, bands at 3 k-points): 6 s on 16 vCPUs (AMD EPYC).", "r²SCAN single point with independent-particle optics, 2 runs (9 atoms, 6×6×6 k-mesh): 4 s (1 k-point for the optics, 19 empty bands) and 8 s (26 empty bands) on 4 vCPUs (AMD EPYC).", "Together these used 2.4 vCPU-minutes."]}}